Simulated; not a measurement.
{"formula": "FeCl2", "space_group": "R-3m", "property": "relaxed structure and ground state", "method": {"name": "PBE", "program": "VASP 6.6.1", "in_general": "The crystal is relaxed with density functional theory in VASP, a plane-wave PAW code, using PBE, a GGA functional, with spin. DFT starts from a learned potential's guess (PET-MAD or PET-OMat) where that lies near the starting structure, and from the starting structure too where the guess goes far. A few collinear magnetic orders are tried wherever a moment survives, and the relaxation keeps the starting symmetry unless such an order lowers it. All this is at 0 K, for perfectly ordered crystals, without zero-point energy, spin–orbit coupling, a Hubbard U or long-range dispersion forces. VASP gives the energies, forces and stresses, and our own optimiser moves the atoms and the cell, with the stress corrected for the finite cutoff.", "caveats": ["The ground state's runs didn't search the filling of the open d or f shell, so a state of lower energy, perhaps with a gap, may have been missed."]}, "caution": "Some of these results are doubtful; see the notes after them.", "structure": {"cell": {"a": 3.532, "c": 20.552}, "sites": [["Fe", "3a", 0, 0, 0], ["Cl", "6c", 0, 0, 0.2655]], "relaxed_in": "PBE", "starting_structure": "a calculated one from the Materials Project", "before_relaxation": {"space_group": "R-3m", "cell": {"a": 3.526, "c": 18.275}, "sites": [["Fe", "3a", 0, 0, 0], ["Cl", "6c", 0, 0, 0.2579]]}}, "values": {"volume_Å3_per_atom": 24.67, "density_g_per_cm3": 2.84, "formation_energy_eV_per_atom": -0.746, "band_gap_eV": 0.0, "magnetic_order": "ferromagnetic", "net_spin_moment_μB_per_formula_unit": 4.0, "largest_atomic_spin_moment_μB": 3.49}, "notes_on_the_results": {"notes": ["Relaxed FeCl₂: space group R-3m, 3 atoms in the primitive cell, 24.67 Å³ per atom, 2.84 g/cm³", "Neighbours: Fe has 6 Cl at 2.47 Å [FeCl₆ octahedron]. Cl has 3 Fe at 2.47 Å. The shortest Fe–Fe distance is 3.53 Å.", "The strongest bonds, judged by their lengths, form layers, and the shortest contact between those is Cl–Cl at 4.54 Å.", "Formation energy: −0.746 eV per atom, from ferromagnetic bcc Fe (space group Im-3m) and Cl₂ molecules.", "Magnetism: undecided, since the lowest states are too close to rank with confidence. One has opposed spins and no net moment, and the results here are for another, which is ferromagnetic, with a net moment of 4.00 μB per formula unit (μ₀M = 0.630 T). The moments within atomic spheres, whose radii are about 0.4 of each atom's shortest bond and so grow with it, are Fe 3.49, Cl 0.16 μB.", "No state is clearly lower than this one, of those found from 16 collinear starts. On the structure relaxed from parallel spins, rougher runs with fewer k-points give the states these energies in meV per Fe, by the share of Fe–Fe pairs that are opposed: none at 3.53 Å, none at 6.12 Å and half at 7.11 Å, −0.4; none at 3.53 Å, none at 6.12 Å and all at 7.11 Å, −0.4; parallel, 0; 1/3 at 3.53 Å, 2/3 at 6.12 Å and 1/6 at 7.11 Å, +46. With each relaxed and with the full k-points, the best other state lies 0.3 meV per Fe lower. That is within these runs' error, and here parallel spins are shown. The list leaves out further states, from +85 up.", "The Fe ions lie on a symmetry axis with their d level partly filled. Uniform strains that split it led to no clearly lower state, but no run started from a Jahn–Teller distortion that alternates from ion to ion. So PBE could have missed a gap that needs such a distortion, or an order of the orbitals or charges.", "Band gap (PBE): none, so it is a metal. The density of states at the Fermi level, averaged over about 0.1 eV, is 0.76 per eV per atom. Its spin polarisation is 100%, in favour of the minority spin. It is a half-metal: the majority spin has a gap of 4.10 eV, with the Fermi level 1.06 eV above the gap's lower edge."]}, "run_times": {"this_calculation": ["VASP, PBE single point, 21 runs (light settings): from 9 s (3 atoms, 242 k-points) to 4.0 min (12 atoms, 64 k-points, spin-polarised) on 16 vCPUs, summing to 19 min.", "The learned potential PET-OMat, finite-difference Hessian to precondition DFT's relaxation, 8 runs: from 8 s to 10 s (both of those: 3 atoms) on 4 vCPUs (Intel Xeon), summing to 70 s.", "VASP, PBE relaxation, 9 runs: from 63 s (3 atoms, 432 k-points, 5 steps) to 17 min (12 atoms, 484 k-points, spin-polarised, 3 steps) on 16 vCPUs, summing to 38 min.", "VASP, PBE single point with band energies (3 atoms, 1,936 k-points, bands at 162 k-points, spin-polarised): 2.1 min on 16 vCPUs (AMD EPYC).", "Together these used 16 vCPU-hours."]}}